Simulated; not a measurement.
{"formula": "La2Pd2O7", "space_group": "Fd-3m", "property": "orbital make-up of the electronic states", "method": {"name": "r²SCAN, with Löwdin's projections of the states", "program": "our DFT code", "known_error": "In our tests on 61 crystals, our DFT code and VASP agreed within 0.05 eV on a centre and 1 point on a share nine times in ten, but another choice of orbitals often changes a share by 10 to 60% of itself, and typically moves a centre by 0.1 eV, or by 0.3 for an early metal's d and 0.7 for a metal's p."}, "notes": ["Our DFT code projects the states on free atoms' orbitals, made orthogonal by Löwdin's method, and our own script averages over energy, so counts and shares are approximate.", "A shell's centre is the mean energy of the middle 80% of its filled states, over all its element's atoms, and its marks are the means around their 10% and 90% points. Its count includes its share of the bonds, so a formally empty shell has one too.", "What a shell has below the lowest energy that is counted, as in the 2s bands of N, O and F, is left out, so its count can be short.", "Energies are from the valence-band top, and states are counted down to −12 eV. A shell may have gaps between its marks, so its centre is a mean and needn't be a level. Weight in a distant band can pull a mark far out, and the centre too.", "The shares of the highest filled and the lowest empty state are means over any states that are degenerate with them. Those within 0.3 eV can differ, since a flatter band nearby can outweigh that state.", "The rest of the states lies in shells that aren't named, such as most elements' outer s, or in no orbital, as between the atoms. Most metals' empty p shells aren't projected on, so their neighbours' counts and shares take in part of that weight.", "The d shell of La is wide enough to take in part of the neighbours' states, so its weight in the filled states can be too high.", "The f shell of La is empty in the free atom, so its count is mixed in from other states, and its weight in the filled states depends much on the projection."], "caution": "The crystal's structure or ground state is in some doubt; see the notes after the results.", "structure": {"origin_choice": 2, "cell": {"a": 10.509}, "sites": [["La", "16c", 0, 0, 0], ["Pd", "16d", 0.5, 0.5, 0.5], ["O", "8a", 0.125, 0.125, 0.125], ["O", "48f", 0.42, 0.125, 0.125]], "relaxed_in": "r²SCAN", "starting_structure": "a calculated one from the Alexandria database"}, "values": {"filled_shells": {"La 5d": {"electrons_per_atom": 1.1, "centre_eV": -3.01, "lower_mark_eV": -5.0, "upper_mark_eV": -1.0}, "La 4f": {"electrons_per_atom": 0.2, "centre_eV": -2.02, "lower_mark_eV": -4.0, "upper_mark_eV": -0.7}, "Pd 4d": {"electrons_per_atom": 7.9, "centre_eV": -3.51, "lower_mark_eV": -5.8, "upper_mark_eV": -0.6}, "O 2p": {"electrons_per_atom": 4.8, "centre_eV": -2.58, "lower_mark_eV": -5.3, "upper_mark_eV": -0.7}}, "shares_within_0.3_eV_of_the_valence_band_top_percent": {"O 2p": 58, "Pd 4d": 35, "La 5d": 2, "La 4f": 1, "the rest": 4}, "shares_within_0.3_eV_of_the_conduction_band_bottom_percent": {"Pd 4d": 47, "O 2p": 35, "La 5d": 8, "La 4f": 1, "the rest": 10}, "shares_of_the_highest_filled_state_percent": {"O 2p": 61, "Pd 4d": 33, "La 4f": 1, "La 5d": 1, "the rest": 4}, "shares_of_the_lowest_empty_state_percent": {"Pd 4d": 49, "O 2p": 30, "La 5d": 11, "the rest": 10}}, "ground_state": {"method": "r²SCAN", "program": "our DFT code", "energy_above_hull_meV_per_atom": 0, "magnetic_order": "none"}, "notes_on_the_results": {"notes": ["The remaining notes are on the crystal's structure and ground state.", "In our tests on compounds of Rh, Ir, Pd, Pt or Au with oxygen or a halogen, so narrow a gap in r²SCAN was typically 45 to 65% narrower than HSE06's, which may itself be too wide."]}, "run_times": {"this_property": ["Our DFT code, r²SCAN single point with density of states (22 atoms, 5×5×5 k-mesh, 9×9×9 k-mesh for the density of states): 13 s on 16 vCPUs (AMD EPYC)."]}}